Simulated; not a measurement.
{"formula": "Ca(NH3)2Cl2", "space_group": "Imma", "property": "relaxed structure and formation energy", "method": {"name": "r²SCAN+rVV10", "program": "dft", "known_error": "On molecular and organic crystals with hydrogen in our tests, none with a Hubbard U, it put 14 formation energies 0.1 eV per atom below their measured enthalpies, and made volumes 5% too small, on average. Its competing phases and elements may have used any of our builds. Put on one zero, their energies agreed within 0.13 meV per atom in nine of ten, but about one magnetic run in fifty ended in another state."}, "notes": ["A learned potential took the relaxation's first steps, and DFT finished it. No distortion of lower symmetry was looked for, except any that an order of spins or orbitals brings, so the crystal may be unstable against one.", "The hull is built from a list of measured and predicted phases of these elements, in the same method. Most of those were relaxed by a learned potential and then loosely by DFT, which in a few left the potential's cell as it was.", "The formation energy leaves out zero-point energy, which matters with so much hydrogen, and in our tests those of compounds rich in N–H bonds lay 0.06 to 0.19 eV per atom below their measured enthalpies.", "A label such as H1 counts that element's sites, in the structure's order.", "The formation energy is relative to fcc Ca, N₂ molecules, H₂ molecules and Cl₂ molecules.", "Our list of phases has no other structure of this formula, so none was compared.", "The gap in r²SCAN+rVV10 is typically 20 to 30% too narrow, by our tests."], "structure": {"cell": {"a": 7.99, "b": 8.587, "c": 8.306}, "sites": [["Ca", "4e", 0, 0.25, 0.2411], ["N", "8h", 0, 0.0371, 0.7674], ["H", "8h", 0, 0.0889, 0.6572], ["H", "16j", 0.101, 0.0817, 0.8266], ["Cl", "8i", 0.24, 0.25, 0.4747]], "relaxed_in": "r²SCAN+rVV10", "before_relaxation": {"source": "a guess, made by putting other elements into another crystal's structure, and relaxing or resizing it with learned potentials", "space_group": "Imma", "cell": {"a": 7.985, "b": 8.681, "c": 8.56}, "sites": [["Ca", "4e", 0, 0.25, 0.2381], ["N", "8h", 0, 0.0368, 0.7677], ["H", "8h", 0, 0.0862, 0.6599], ["H", "16j", 0.1009, 0.0816, 0.8246], ["Cl", "8i", 0.2379, 0.25, 0.4699]]}}, "values": {"formation_energy_eV_per_atom": -1.083, "energy_above_hull_meV_per_atom": 0, "cohesive_energy_eV_per_atom": 3.67, "band_gap_eV": 5.53, "gap_is_direct": true, "least_direct_gap_eV": 5.53, "density_g_per_cm3": 1.69, "volume_Å3_per_atom": 12.95, "magnetic_order": "none", "dimensions_of_bonding": 1, "is_polar": false, "nearest_neighbours_Å": {"N–H": 1.02, "Ca–N": 2.47, "H–Cl": 2.53}, "neighbours": {"Ca": "2 N at 2.47 Å (177° apart) and 4 Cl (2 at 2.73 and 2 at 2.74 Å) [CaN₂Cl₄ octahedron, angles 86 to 98°]", "N": "3 H at 1.02 Å and 1 Ca at 2.47 Å", "H1": "1 N at 1.02 Å, facing 2 Cl at 2.81 Å (N–H···Cl 134°)", "H2": "1 N at 1.02 Å, facing 1 Cl at 2.53 Å (N–H···Cl 158°)", "Cl": "2 H at 2.53 Å (bonded to other atoms) and 2 Ca at 2.73 and 2.74 Å (Ca–Cl–Ca 94°)"}, "shortest_distances_of_other_pairs_Å": {"Ca–Ca": 4.0}, "lowest_mixture_of_other_formulas": [{"formula": "NH3", "space_group": "P2_13", "share_of_atoms": 0.727, "formation_energy_eV_per_atom": -0.365, "structure_is_from": "the Materials Project"}, {"formula": "CaCl2", "space_group": "Pbca", "share_of_atoms": 0.273, "formation_energy_eV_per_atom": -2.808, "structure_is_by_analogy": true}], "energy_above_that_mixture_meV_per_atom": -52}, "measured": ["Measured on CaCl2(NH3)2 (phase not stated): formation enthalpy -1022 kJ/mol (single crystal)."], "notes_on_the_results": {"notes": ["Through its 2 N and 4 Cl, Ca shares edges with 2 Ca.", "The strongest bonds, judged by their lengths, form chains, and the shortest contact between those is H–Cl at 2.53 Å. Between atoms other than H it is N–Cl at 3.50 Å.", "The CaCl₂ in the mixture lies 10 meV per atom below a measured form, which is in space group Pnnm (COD 1011280).", "The relaxed crystal is itself among the listed phases, one built by analogy with a form of MgN₂H₆Cl₂.", "No moments survive from a start with parallel spins.", "The band gap is direct, at Γ."]}, "run_times": {"relaxation_and_ground_state": ["The learned potential PET-MAD, first guess at the structure, which DFT may not use (22 atoms): 11 s on 4 vCPUs (Intel Xeon).", "r²SCAN+rVV10 single point (22 atoms, 32 k-points, spin-polarised): 12 s on 4 vCPUs (AMD EPYC).", "r²SCAN+rVV10 relaxation, 2 runs (22 atoms): 7 s (32 k-points, 9 steps) and 8 s (192 k-points, 2 steps) on 16 vCPUs (AMD EPYC).", "r²SCAN+rVV10 single point with band energies (22 atoms, 32 k-points, bands at 54 k-points): 5 s on 16 vCPUs (AMD EPYC).", "r²SCAN+rVV10 single point with band energies (22 atoms, 32 k-points, bands at 4 k-points): 9 s on 4 vCPUs (Intel Xeon).", "Together these used 7.5 vCPU-minutes."]}}